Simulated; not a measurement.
{"series": "elimination from an adsorbed fragment, as the site changes (reaction: SiH₃* + H* → SiH₂* + H₂(g); crystal: Si; face: (001)-2×1; cover of the other sites: H; site's atoms: Ge and Ge)", "what_changes": "the site", "about": "These values are gathered from the members' own records, and the series may have further members that aren't given here. A pair of members is compared in the methods that have both. The methods disagree on it if two put it in opposite orders, each by more than any stated margin, and it's otherwise too close to tell if one is within that margin. Signs are counted likewise. A percentage is null where the mean size is within the margin. Agreement between methods doesn't show that they're right.", "quantities": [{"quantity": "the barrier from the lowest earlier minimum on the surface to the saddle, in eV", "methods_and_checks": [{"for": ["at neighbouring atoms of two dimers in one row (Ge–SiH₃ and Ge–H)"], "about": "Plane-wave PAW DFT on slabs in the DFT code, with no zero-point terms. A learned potential proposed the structures, r²SCAN+rVV10 converged them, and any other method is a single point on those. This sort of step hasn't been checked against measurements. Where 17 of our saddles' energies from the gas were set against experiments, mostly for small molecules on silicon and metals, r²SCAN+rVV10 was off by 0.38 eV on average (70% of their mean size), and too low in 16. On the same structures the error was 0.30 eV (55%) in rev-vdW-DF2, 0.28 eV (51%) in RPBE. RPBE has no dispersion term, so can put a state that dispersion binds, as it does a large adsorbed molecule, far too high. The methods' agreement is therefore also counted without it. A value “on a cluster” is a hybrid's on the slab, corrected to the named method on a cluster that is cut from it, and so isn't independent of that hybrid's."}, {"for": ["at the two atoms of one dimer (Ge–SiH₃ and Ge–H)"], "about": "Plane-wave PAW DFT on slabs in the DFT code, with no zero-point terms. A learned potential proposed the structures, r²SCAN+rVV10 converged them, and any other method is a single point on those. This sort of step hasn't been checked against measurements. Where 17 of our saddles' energies from the gas were set against experiments, mostly for small molecules on silicon and metals, r²SCAN+rVV10 was off by 0.38 eV on average (70% of their mean size), and too low in 16. On the same structures the error was 0.30 eV (55%) in rev-vdW-DF2, 0.28 eV (51%) in RPBE. RPBE has no dispersion term, so can put a state that dispersion binds, as it does a large adsorbed molecule, far too high. The methods' agreement is therefore also counted without it."}], "members": [{"member": "at neighbouring atoms of two dimers in one row (Ge–SiH₃ and Ge–H)", "r²SCAN+rVV10": 2.45, "HSE06-D3(BJ)": 2.48, "rev-vdW-DF2": 2.34, "RPBE": 2.31}, {"member": "at the two atoms of one dimer (Ge–SiH₃ and Ge–H)", "note": "Its own record lists a doubt.", "r²SCAN+rVV10": 2.43, "HSE06-D3(BJ)": 2.47, "rev-vdW-DF2": 2.22, "RPBE": 2.25}], "agreement": {"margin": 0.03, "all methods but RPBE": {"on_each_member's_sign": {"agree": 2, "disagree": 0}, "on_each_pair's_order": {"agree": 0, "disagree": 0, "too_close_to_tell": 1}}, "all methods": {"on_each_member's_sign": {"agree": 2, "disagree": 0}, "on_each_pair's_order": {"agree": 0, "disagree": 0, "too_close_to_tell": 1}}, "HSE06-D3(BJ) against r²SCAN+rVV10": {"on_each_member's_sign": {"agree": 2, "disagree": 0}, "on_each_pair's_order": {"agree": 0, "disagree": 0, "too_close_to_tell": 1}, "mean_difference": 0.035, "mean_absolute_difference_as_percent_of_the_mean_size": 1.4, "mean_absolute_difference_in_changes_between_members_as_percent_of_their_mean_size": null}, "rev-vdW-DF2 against r²SCAN+rVV10": {"on_each_member's_sign": {"agree": 2, "disagree": 0}, "on_each_pair's_order": {"agree": 0, "disagree": 0, "too_close_to_tell": 1}, "mean_difference": -0.16, "mean_absolute_difference_as_percent_of_the_mean_size": 6.6, "mean_absolute_difference_in_changes_between_members_as_percent_of_their_mean_size": null}, "RPBE against r²SCAN+rVV10": {"on_each_member's_sign": {"agree": 2, "disagree": 0}, "on_each_pair's_order": {"agree": 0, "disagree": 0, "too_close_to_tell": 1}, "mean_difference": -0.16, "mean_absolute_difference_as_percent_of_the_mean_size": 6.6, "mean_absolute_difference_in_changes_between_members_as_percent_of_their_mean_size": null}}}, {"quantity": "the largest rise on the whole way from the reactants to the products, any desorption included, in eV", "methods_and_checks": [{"for": ["at neighbouring atoms of two dimers in one row (Ge–SiH₃ and Ge–H)"], "about": "Plane-wave PAW DFT on slabs in the DFT code, with no zero-point terms. A learned potential proposed the structures, r²SCAN+rVV10 converged them, and any other method is a single point on those. This sort of step hasn't been checked against measurements. Where 17 of our saddles' energies from the gas were set against experiments, mostly for small molecules on silicon and metals, r²SCAN+rVV10 was off by 0.38 eV on average (70% of their mean size), and too low in 16. On the same structures the error was 0.30 eV (55%) in rev-vdW-DF2, 0.28 eV (51%) in RPBE. RPBE has no dispersion term, so can put a state that dispersion binds, as it does a large adsorbed molecule, far too high. The methods' agreement is therefore also counted without it. A value “on a cluster” is a hybrid's on the slab, corrected to the named method on a cluster that is cut from it, and so isn't independent of that hybrid's."}, {"for": ["at the two atoms of one dimer (Ge–SiH₃ and Ge–H)"], "about": "Plane-wave PAW DFT on slabs in the DFT code, with no zero-point terms. A learned potential proposed the structures, r²SCAN+rVV10 converged them, and any other method is a single point on those. This sort of step hasn't been checked against measurements. Where 17 of our saddles' energies from the gas were set against experiments, mostly for small molecules on silicon and metals, r²SCAN+rVV10 was off by 0.38 eV on average (70% of their mean size), and too low in 16. On the same structures the error was 0.30 eV (55%) in rev-vdW-DF2, 0.28 eV (51%) in RPBE. RPBE has no dispersion term, so can put a state that dispersion binds, as it does a large adsorbed molecule, far too high. The methods' agreement is therefore also counted without it."}], "members": [{"member": "at neighbouring atoms of two dimers in one row (Ge–SiH₃ and Ge–H)", "r²SCAN+rVV10": 2.45, "HSE06-D3(BJ)": 2.48, "rev-vdW-DF2": 2.34, "RPBE": 2.31}, {"member": "at the two atoms of one dimer (Ge–SiH₃ and Ge–H)", "note": "Its own record lists a doubt.", "r²SCAN+rVV10": 2.43, "HSE06-D3(BJ)": 2.47, "rev-vdW-DF2": 2.26, "RPBE": 2.25}], "agreement": {"margin": 0.03, "all methods but RPBE": {"on_each_member's_sign": {"agree": 2, "disagree": 0}, "on_each_pair's_order": {"agree": 0, "disagree": 0, "too_close_to_tell": 1}}, "all methods": {"on_each_member's_sign": {"agree": 2, "disagree": 0}, "on_each_pair's_order": {"agree": 0, "disagree": 0, "too_close_to_tell": 1}}, "HSE06-D3(BJ) against r²SCAN+rVV10": {"on_each_member's_sign": {"agree": 2, "disagree": 0}, "on_each_pair's_order": {"agree": 0, "disagree": 0, "too_close_to_tell": 1}, "mean_difference": 0.035, "mean_absolute_difference_as_percent_of_the_mean_size": 1.4, "mean_absolute_difference_in_changes_between_members_as_percent_of_their_mean_size": null}, "rev-vdW-DF2 against r²SCAN+rVV10": {"on_each_member's_sign": {"agree": 2, "disagree": 0}, "on_each_pair's_order": {"agree": 0, "disagree": 0, "too_close_to_tell": 1}, "mean_difference": -0.14, "mean_absolute_difference_as_percent_of_the_mean_size": 5.7, "mean_absolute_difference_in_changes_between_members_as_percent_of_their_mean_size": null}, "RPBE against r²SCAN+rVV10": {"on_each_member's_sign": {"agree": 2, "disagree": 0}, "on_each_pair's_order": {"agree": 0, "disagree": 0, "too_close_to_tell": 1}, "mean_difference": -0.16, "mean_absolute_difference_as_percent_of_the_mean_size": 6.6, "mean_absolute_difference_in_changes_between_members_as_percent_of_their_mean_size": null}}}, {"quantity": "the reaction energy, in eV", "methods_and_checks": [{"for": ["at neighbouring atoms of two dimers in one row (Ge–SiH₃ and Ge–H)"], "about": "Plane-wave PAW DFT on slabs in the DFT code, with no zero-point terms. A learned potential proposed the structures, r²SCAN+rVV10 converged them, and any other method is a single point on those. This sort of step hasn't been checked against measurements. Where 17 of our saddles' energies from the gas were set against experiments, mostly for small molecules on silicon and metals, r²SCAN+rVV10 was off by 0.38 eV on average (70% of their mean size), and too low in 16. On the same structures the error was 0.30 eV (55%) in rev-vdW-DF2, 0.28 eV (51%) in RPBE. RPBE has no dispersion term, so can put a state that dispersion binds, as it does a large adsorbed molecule, far too high. The methods' agreement is therefore also counted without it. A value “on a cluster” is a hybrid's on the slab, corrected to the named method on a cluster that is cut from it, and so isn't independent of that hybrid's."}, {"for": ["at the two atoms of one dimer (Ge–SiH₃ and Ge–H)"], "about": "Plane-wave PAW DFT on slabs in the DFT code, with no zero-point terms. A learned potential proposed the structures, r²SCAN+rVV10 converged them, and any other method is a single point on those. This sort of step hasn't been checked against measurements. Where 17 of our saddles' energies from the gas were set against experiments, mostly for small molecules on silicon and metals, r²SCAN+rVV10 was off by 0.38 eV on average (70% of their mean size), and too low in 16. On the same structures the error was 0.30 eV (55%) in rev-vdW-DF2, 0.28 eV (51%) in RPBE. RPBE has no dispersion term, so can put a state that dispersion binds, as it does a large adsorbed molecule, far too high. The methods' agreement is therefore also counted without it."}], "members": [{"member": "at neighbouring atoms of two dimers in one row (Ge–SiH₃ and Ge–H)", "r²SCAN+rVV10": 1.06, "CCSD(T) on a cluster": 1.14, "HSE06-D3(BJ)": 1.1, "rev-vdW-DF2": 0.9, "RPBE": 0.85, "ωB97M-V on a cluster": 1.19}, {"member": "at the two atoms of one dimer (Ge–SiH₃ and Ge–H)", "note": "Its own record lists a doubt.", "r²SCAN+rVV10": 1.17, "HSE06-D3(BJ)": 1.27, "rev-vdW-DF2": 1.07, "RPBE": 1.01}], "agreement": {"margin": 0.03, "all methods but CCSD(T) on a cluster and RPBE and ωB97M-V on a cluster": {"on_each_member's_sign": {"agree": 2, "disagree": 0}, "on_each_pair's_order": {"agree": 1, "disagree": 0}}, "all methods": {"on_each_member's_sign": {"agree": 2, "disagree": 0}, "on_each_pair's_order": {"agree": 1, "disagree": 0}}, "HSE06-D3(BJ) against r²SCAN+rVV10": {"on_each_member's_sign": {"agree": 2, "disagree": 0}, "on_each_pair's_order": {"agree": 1, "disagree": 0}, "mean_difference": 0.07, "mean_absolute_difference_as_percent_of_the_mean_size": 6.3, "mean_absolute_difference_in_changes_between_members_as_percent_of_their_mean_size": 54.5}, "rev-vdW-DF2 against r²SCAN+rVV10": {"on_each_member's_sign": {"agree": 2, "disagree": 0}, "on_each_pair's_order": {"agree": 1, "disagree": 0}, "mean_difference": -0.13, "mean_absolute_difference_as_percent_of_the_mean_size": 11.7, "mean_absolute_difference_in_changes_between_members_as_percent_of_their_mean_size": 54.5}, "RPBE against r²SCAN+rVV10": {"on_each_member's_sign": {"agree": 2, "disagree": 0}, "on_each_pair's_order": {"agree": 1, "disagree": 0}, "mean_difference": -0.185, "mean_absolute_difference_as_percent_of_the_mean_size": 16.6, "mean_absolute_difference_in_changes_between_members_as_percent_of_their_mean_size": 45.5}}}]}